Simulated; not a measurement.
{"formula": "Y2PoSe2", "space_group": "Immm", "property": "electric field gradients and quadrupole couplings", "method": {"name": "r²SCAN+rVV10", "program": "dft", "known_error": "In our tests on 74 crystals, 83 quadrupole couplings of various elements lay typically 10% from the measured ones, and within 25% four times in five, though small ones can be far off."}, "notes": ["The gradients are for atoms at rest. Vzz is the tensor's principal value of largest size.", "Spin–orbit coupling is left out, which can move the gradients at and beside Po. In our tests it moved some heavy elements' by next to nothing, and Bi's in Bi₂Se₃ by over half.", "We haven't compared a gradient at Po with measurement, so the known error doesn't cover it.", "The remaining notes are on the crystal's structure and ground state.", "Nearly all the compounds of Po from which the hull is built are copies of like elements' compounds, so a missing competing phase is likelier than usual.", "Without spin–orbit coupling, the gap in r²SCAN+rVV10 of a compound of Pb, Bi or Po can be far wider than the real one, as it is in PbTe and Bi₂Te₃.", "With spin–orbit coupling a gap in r²SCAN+rVV10 is usually too narrow, so it needn't be nearer the real one than the gap without."], "structure": {"cell": {"a": 4.273, "b": 5.625, "c": 13.566}, "sites": [["Y", "4i", 0, 0, 0.168], ["Po", "2b", 0, 0.5, 0.5], ["Se", "4j", 0.5, 0, 0.3072]], "relaxed_in": "r²SCAN+rVV10", "starting_structure": "a guess, made by putting other elements into another crystal's structure, with its cell estimated from like compounds, by learned potentials and a fit to DFT's volumes"}, "values": {"sites": {"Y": {"Vzz_1e21_V_per_m2": 1.25, "asymmetry": 0.38}, "Po": {"Vzz_1e21_V_per_m2": -13.6, "asymmetry": 0.51, "Vzz_axis": "along b"}, "Se": {"Vzz_1e21_V_per_m2": 0.85, "asymmetry": 0.19}}}, "ground_state": {"method": "r²SCAN+rVV10", "program": "dft", "energy_above_hull_meV_per_atom": 24, "magnetic_order": "none"}, "notes_on_the_results": {"notes": ["By Löwdin's projections, Po's p orbital along the axis of Vzz holds 1.63 electrons, and the two across it 1.52 each on average. These counts move charge from anions to cations, so they compare only between sites with like neighbours, and to about 0.03 electron. In our tests an imbalance of under 0.2 electron followed the gradient poorly."]}, "run_times": {"this_property": ["r²SCAN+rVV10 single point with electric field gradients (5 atoms, 240 k-points): 17 s on 4 vCPUs (Intel Xeon).", "r²SCAN+rVV10 single point (5 atoms, 240 k-points): 23 s on 4 vCPUs (Intel Xeon).", "Together these used 2.7 vCPU-minutes."]}}